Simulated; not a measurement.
{"formula": "Sb2Te2Se", "space_group": "R-3m", "property": "point defect", "of": {"defect": "interstitial H"}, "method": {"name": "DD-RSH-CAM supercell at one k-point, with the atoms held where r²SCAN+rVV10 left them after a search in PBEsol, and corrected for its size", "program": "VASP 6.6.1, with our DFT code for the band gap and the permittivities, and pydefect 0.10.1 for the correction", "known_error": "Hydrogen's levels were 0.13 eV from measured ones on average in eight semiconductors."}, "notes": ["Those differ slightly, which adds to the error of any difference between the runs, and can by itself fail a check.", "Charges from +1 to −1 were calculated, in a supercell of 50 atoms whose images lie 11.1 Å apart. There, at one mean-value k-point, away from Γ, VASP relaxed twelve defect structures with PBEsol, and then, with r²SCAN+rVV10, the best at each charge that the defect held. A relaxation stops, often at its first step in the second functional, once it is predicted to gain under 4 meV more in the first or 8 meV in the second, and that gain is counted. One that runs out of steps may have up to 50 meV left. The size correction (after Kumagai and Oba) uses a static permittivity of 20 to 151 by axis, from our DFT code's perturbation theory with r²SCAN. That functional gives this crystal a direct gap of only 0.21 eV, so the permittivity is a rough one, from a coarse k-mesh that avoids the points of high symmetry.", "Only its likeliest places were calculated, so a lower one may have been missed. Only the nearest neighbours are listed, so longer bonds may be left out.", "A shallow level's depth isn't the hybrid's own, since the model takes its mass and permittivity from the study in r²SCAN.", "The remaining notes are on the crystal's structure and ground state.", "The ground state's two gaps alone don't show whether spin–orbit coupling has inverted the bands.", "Without spin–orbit coupling, a narrow gap in r²SCAN+rVV10 of a compound of Sb, Te, Hg or Tl can be too wide as well as too narrow.", "With spin–orbit coupling a gap in r²SCAN+rVV10 is usually too narrow, unless the bands are inverted, so it needn't be nearer the real one than the gap without."], "caution": "The crystal's structure or ground state is in some doubt; see the notes after the results.", "values": {"host_band_gap_eV": 0.21, "stable_charges": [1, 0], "transition_levels": [{"charges": "+1/0", "above_valence_band_eV": 0.21, "below_conduction_band_eV": 0.0, "kind": "shallow donor"}]}, "structure": {"cell": {"a": 4.199, "c": 30.499}, "sites": [["Sb", "6c", 0, 0, 0.3919], ["Te", "6c", 0, 0, 0.218], ["Se", "3a", 0, 0, 0]], "relaxed_in": "r²SCAN+rVV10", "starting_structure": "a measured one from the Crystallography Open Database"}, "ground_state": {"method": "r²SCAN+rVV10", "program": "our DFT code", "energy_above_hull_meV_per_atom": 0, "magnetic_order": "none"}, "notes_on_the_results": {"notes": ["VASP then ran DD-RSH-CAM on three of the defect's structures and on the perfect cell, with the atoms held. Those are the states that were stable in r²SCAN or might become so, and the hybrid hasn't tested any other charge. The valence-band top is the perfect cell's highest level, moved by r²SCAN's step from its k-point to the true top, and the gap of 0.2 eV is DD-RSH-CAM's by our DFT code. These values leave out spin–orbit coupling, which narrows the ground state's gap by 0.11 eV. DD-RSH-CAM's share of exact exchange falls from 100% at short range to 4% at long range, which is the inverse of the crystal's electronic permittivity, and is half way between at 0.4 Å.", "As the Fermi level rises through the gap, the defect's charge goes from +1 to 0. (+1/0) is shallow: no deeper state of its electron was found, and a hydrogen-like model with a calculated band mass of 0.14 free-electron masses binds it by under 0.01 eV. No negative state was found to be stable in the gap (though the crossing (+1/−1) lies only 0.14 eV inside the conduction band).", "Counting from the valence-band top, the study from r²SCAN+rVV10's energies, in HSE06's gap of 0.3 eV, has (+1/0) shallow, under 0.01 eV from the conduction-band bottom by a hydrogen-like model.", "At a charge of +1, it has 1 Se at 1.56 Å.", "In DD-RSH-CAM some of the charge is in a band at a charge of 0, so that state is left out.", "These further numbers aren't settled. A state at a charge of 0 isn't counted, since some of the charge is in a band. If it is counted, then by DD-RSH-CAM's own states, at +1, 0 and −1, (+1/0) lies 0.23 eV inside the conduction band. The energy of so spread an electron depends on the cell. At its one k-point, the perfect crystal's lowest empty level lies 0.37 eV above the conduction-band bottom, and the electron gains up to 0.06 eV by exchange with itself.", "The remaining notes are on the crystal's structure and ground state.", "Learned potentials relaxed some other structures of this formula and put them higher, and DFT didn't calculate them, so one may still be lower."]}, "run_times": {"this_property": ["Our DFT code, r²SCAN DFPT permittivity and Born charges with their ground state (5 atoms, 338 k-points, further k-points of its own for the field's response): 42 s on 16 vCPUs (AMD EPYC).", "Our DFT code, RPA@r²SCAN dielectric matrix at one q-point with its ground state (5 atoms, 4 k-points, 648 empty bands, 150 eV screening cutoff): 6 s on 16 vCPUs (AMD EPYC).", "Our DFT code, DD-RSH-CAM single point (5 atoms, 100 k-points): 19 s on 16 vCPUs (AMD EPYC).", "Our DFT code, DD-RSH-CAM's screened stand-in single point with band energies, 4 runs (5 atoms, 100 k-points): from 35 s to 47 s (both of those: bands at 3 k-points) on 16 vCPUs (AMD EPYC), summing to 2.6 min.", "Our DFT code, r²SCAN single point, 2 runs (5 atoms): 6 s (100 k-points) and 8 s (338 k-points) on 4 vCPUs (AMD EPYC).", "Our DFT code, r²SCAN single point with band energies, 4 runs (5 atoms): from 3 s (121 k-points, bands at 4 k-points) to 10 s (169 k-points, bands at 88 k-points) on 4 vCPUs (AMD EPYC), summing to 22 s.", "Our DFT code, HSE06 single point with band energies, 4 runs (5 atoms, 100 k-points): from 37 s (bands at 3 k-points) to 56 s (bands at 4 k-points) on 16 vCPUs (AMD EPYC), summing to 3.1 min.", "Our DFT code, r²SCAN DFPT permittivity and Born charges with their ground state (5 atoms, 64 k-points): 3.5 min on 4 vCPUs (AMD EPYC).", "Our DFT code, r²SCAN DFPT Γ-point phonons with their ground state (5 atoms, 64 k-points): 4.2 min on 4 vCPUs (AMD EPYC).", "pydefect, finite-size charge corrections, 14 runs: 2 to 3 s each on 4 vCPUs, summing to 34 s.", "Its runs, timed or not, include those on the perfect crystal, and the semilocal search for the defect's structures."]}}